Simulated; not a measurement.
{"formula": "CrVO3", "space_group": "P1", "property": "effective masses", "method": {"name": "r²SCAN+U without spin–orbit coupling or phonons, as the bare bands' conductivity masses, averaged over each edge's carriers at 300 K", "program": "The DFT code and BoltzTraP2 26.3.1"}, "notes": ["A carrier's mass is the harmonic mean over directions.", "The distance to the next band is the least at one k-point, among the states within 0.1 eV of the edge.", "The moments are held in their order, which a real crystal may have lost at 300 K. Another order, even of nearly the same energy, can halve or double a heavy mass.", "Values are capped at 50 mₑ. A heavier mass is only rough, and the interpolation's noise can make it far too light.", "These masses can depend strongly on the U, and with the same U two codes differed by a quarter in one of our tests. Real carriers in such a crystal may hop as small polarons, which are left out.", "The remaining notes are on the crystal's structure and ground state.", "In our tests on oxides, the gap in r²SCAN with a U missed measured ones by 0.5 eV on average, and was about as often too wide as too narrow.", "r²SCAN+U can choose the wrong magnetic order, or give one to a crystal that really has none."], "caution": "Some of these results are doubtful; see the notes after them.", "values": {"electron_mass_mₑ": 17, "electron_masses_by_direction_mₑ": {"along a": 7.0, "at 2° from c": 38, "at 2° from the normal to the ac plane": "over 50"}, "electron_density_of_states_mass_mₑ": 11, "effective_density_of_conduction_states_at_300_K_per_cm3": 9.1e+20, "distance_to_the_next_conduction_band_of_its_spin_eV": 0.13, "hole_mass_mₑ": 14, "hole_masses_by_direction_mₑ": {"at 20° from c": 7.2, "at 20° from a": 14, "normal to the ac plane": "over 50"}, "hole_density_of_states_mass_mₑ": 12, "effective_density_of_valence_states_at_300_K_per_cm3": 1e+21, "distance_to_the_next_valence_band_of_its_spin_eV": 0.04}, "structure": {"cell": {"a": 4.992, "b": 5.429, "c": 8.644, "alpha": 105.4, "beta": 90.03, "gamma": 117.37}, "sites": [["Cr", "1a", 0, 0, 0], ["Cr", "1a", 0.0398, 0.0834, 0.3488], ["Cr", "1a", 0.2496, 0.5006, 0.749], ["Cr", "1a", 0.4982, 0.001, 0.5012], ["V", "1a", 0.2964, 0.5931, 0.0989], ["V", "1a", 0.5461, 0.0936, 0.8485], ["V", "1a", 0.7441, 0.4913, 0.2511], ["V", "1a", 0.7931, 0.5924, 0.5994], ["O", "1a", 0.2004, 0.7946, 0.3009], ["O", "1a", 0.2387, 0.7911, 0.9504], ["O", "1a", 0.2486, 0.7935, 0.646], ["O", "1a", 0.2968, 0.2874, 0.2022], ["O", "1a", 0.294, 0.2914, 0.8942], ["O", "1a", 0.3339, 0.2883, 0.5488], ["O", "1a", 0.7022, 0.7882, 0.8007], ["O", "1a", 0.7423, 0.7961, 0.4535], ["O", "1a", 0.7436, 0.7937, 0.1457], ["O", "1a", 0.7968, 0.2893, 0.3964], ["O", "1a", 0.8019, 0.294, 0.7007], ["O", "1a", 0.8389, 0.289, 0.0499]], "relaxed_in": "r²SCAN+U (U = 1 eV on Cr and 1 eV on V)", "starting_structure": "a calculated one from the Materials Project"}, "ground_state": {"method": "r²SCAN+U", "program": "dft", "energy_above_hull_meV_per_atom": 5, "magnetic_order": "antiferromagnetic"}, "notes_on_the_results": {"notes": ["Electrons: 6.97 mₑ along a, 38.5 at 2° from c and 220 at 2° from the normal to the ac plane, with a harmonic mean of 17.2. Their density-of-states mass, with all bands and valleys, is 11.0 mₑ. At the edge's own wavevector, the next band of its spin lies 0.29 eV higher. Among the states within 0.1 eV of the edge, that vertical distance falls to about 0.13 eV.", "Holes: 7.22 mₑ at 20° from c, 14.5 at 20° from a and 200 normal to the ac plane, with a harmonic mean of 14.1. Their density-of-states mass, with all bands and valleys, is 11.8 mₑ. At the edge's own wavevector, the next band of its spin lies 0.09 eV lower. Among the states within 0.1 eV of the edge, that vertical distance falls to about 0.04 eV.", "The gap of these bands, 1.15 eV, is well under HSE06's, 2.67, but HSE06 can overstate the gaps of such compounds, so either may be the nearer.", "The magnetic cell is twice as large as the crystal's primitive cell. That folds the bands, so the next band can be the same one, brought from another wavevector."], "on_the_method": {"known_error": "We have no test on magnets or on bands as narrow as its electrons' and holes', whose masses depend strongly on the functional and the U, and whose real carriers often hop as small polarons."}}, "run_times": {"this_property": ["r²SCAN+U single point with band energies, 5 runs (40 atoms, 112 k-points, spin-polarised): from 62 s (bands at 1 k-point) to 6.2 min (bands at 320 k-points) on 16 vCPUs (AMD EPYC), summing to 19 min.", "BoltzTraP2, band interpolation and Boltzmann transport (40 atoms, 20 bands, 339 irreducible k-points): 5 s on 4 vCPUs (AMD EPYC).", "Together these used 5.2 vCPU-hours."]}}